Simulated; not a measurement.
{"formula": "Ba3Fe2Ge4O14", "space_group": "C2", "property": "electronic permittivity and Born charges", "method": {"name": "HSE06 perturbation theory, with the ions held, on the structure from r²SCAN+U (U = 2.5 eV on Fe), in its magnetic order", "program": "dft", "known_error": "In our tests of HSE06 on 15 magnetic insulators, beside four in which it gave no value or didn't finish, the electronic permittivity was typically 6% from the measured one, and no crystal's mean error was much over 10%, except in two compounds of Eu, whose values were 20 and 51% too high."}, "notes": ["The indices and the reflectance, at normal incidence, hold well below the gap and above the vibrations, and the polarisability is by Clausius and Mossotti's relation. A single permittivity is a mean over directions, and the single index and the reflectance follow from the mean electronic permittivity. The principal indices are listed lowest first, and the birefringence is their spread.", "Tensors have x along a and y in the plane of a and b, and a Born tensor is that of the atom at its site's listed position, with a row for each direction of the field. An element's sites are numbered in the structure's order.", "The structure's stability wasn't tested in HSE06.", "The remaining notes are on the crystal's structure and ground state.", "In our tests on oxides, the gap in r²SCAN with a U missed measured ones by 0.5 eV on average, and was about as often too wide as too narrow.", "r²SCAN+U can choose the wrong magnetic order, or give one to a crystal that really has none."], "values": {"electronic_permittivity": 3.47, "refractive_index": 1.86, "principal_refractive_indices": [1.833, 1.844, 1.915], "birefringence": 0.082, "reflectance_below_the_gap": 0.091, "electronic_polarisability_Å3_per_formula_unit": 36.0, "electronic_permittivity_tensor": [[3.36, 0, -0.04], [0, 3.4, 0], [-0.04, 0, 3.66]], "born_charges_e": [{"site": "Ba1", "mean": 2.76, "tensor": [[2.71, 0, 0.07], [0, 2.97, 0], [0.13, 0, 2.6]]}, {"site": "Ba2", "mean": 2.74, "tensor": [[2.91, 0.04, -0.11], [0.07, 2.68, 0.04], [-0.11, 0.09, 2.62]]}, {"site": "Fe1", "mean": 3.74, "tensor": [[3.01, 0, 0.09], [0, 3.19, 0], [0.56, 0, 5.01]]}, {"site": "Fe2", "mean": 3.32, "tensor": [[3.01, 0, -0.03], [0, 3.13, 0], [-0.86, 0, 3.81]]}, {"site": "Ge1", "mean": 3.51, "tensor": [[3.69, -0.29, -0.18], [-0.35, 3.58, -0.39], [0.17, 0.3, 3.28]]}, {"site": "Ge2", "mean": 3.3, "tensor": [[3.42, 0.05, 0.01], [0.13, 3.46, -0.05], [-0.02, -0.07, 3.01]]}, {"site": "O1", "mean": -2.03, "tensor": [[-1.81, 0.11, -0.67], [0.18, -2.05, 0.16], [-0.64, -0.05, -2.23]]}, {"site": "O2", "mean": -2.33, "tensor": [[-2.06, -0.08, 0.44], [-0.15, -1.84, -0.55], [0.46, -1.01, -3.1]]}, {"site": "O3", "mean": -2.05, "tensor": [[-2.25, -0.69, 0.03], [-0.77, -2.25, -0.12], [0.07, -0.08, -1.64]]}, {"site": "O4", "mean": -2.01, "tensor": [[-1.93, 0.19, 0.45], [0.16, -1.79, -0.55], [0.26, -0.53, -2.32]]}, {"site": "O5", "mean": -2.07, "tensor": [[-1.53, 0.34, -0.17], [0.38, -3.07, 0.13], [-0.18, 0.02, -1.6]]}, {"site": "O6", "mean": -1.89, "tensor": [[-1.79, -0.11, 0.02], [-0.03, -1.78, -0.03], [0.05, -0.01, -2.1]]}, {"site": "O7", "mean": -2.07, "tensor": [[-3.01, -0.4, 0.1], [-0.35, -1.59, -0.04], [0.04, -0.12, -1.62]]}]}, "structure": {"cell": {"a": 14.935, "b": 8.477, "c": 5.266, "beta": 90.91}, "sites": [["Ba", "2a", 0, 0, 0], ["Ba", "4c", 0.2066, 0.6417, 0.9925], ["Fe", "2a", 0, 0.4354, 0], ["Fe", "2b", 0, 0.6655, 0.5], ["Ge", "4c", 0.1238, 0.3109, 0.4878], ["Ge", "4c", 0.168, 0.9341, 0.5091], ["O", "4c", 0.055, 0.259, 0.2347], ["O", "4c", 0.0588, 0.5869, 0.2225], ["O", "4c", 0.0866, 0.8173, 0.6517], ["O", "4c", 0.1047, 0.438, 0.737], ["O", "4c", 0.1547, 0.1263, 0.6435], ["O", "4c", 0.1701, 0.9327, 0.1854], ["O", "4c", 0.2286, 0.3714, 0.345]], "relaxed_in": "r²SCAN+U (U = 2.5 eV on Fe)", "starting_structure": "a calculated one from the Materials Project"}, "ground_state": {"method": "r²SCAN+U", "program": "dft", "energy_above_hull_meV_per_atom": 4, "magnetic_order": "ferrimagnetic"}, "run_times": {"this_property": ["HSE06 single point (23 atoms, 18 k-points, spin-polarised): 50 s on 16 vCPUs (AMD EPYC).", "HSE06 DFPT permittivity and Born charges with their ground state (23 atoms, 18 k-points, further k-points of its own for the field's response, spin-polarised): 8.8 min on 32 vCPUs (Intel Xeon).", "Together these used 4.9 vCPU-hours."]}}